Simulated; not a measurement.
{"property": "how strain changes a hop's barrier", "host": "zinc-blende InP", "formula": "InP", "defect": "an interstitial Ca", "symbol": "Ca_i", "method": "Plane-wave PAW DFT, in a supercell of 256 sites with one k-point away from Γ, Gaussian smearing of 0.01 eV and no symmetry, at 0 K and without vibrations, dispersion or spin–orbit coupling. The starts are the lowest form and the highest saddle of the lowest path for long-range travel that a search with elastic bands had found in r²SCAN, without strain and with an older build. r²SCAN relaxed the atoms to 0.005 eV/Å without strain, and to 0.01 at each strain of the series. The saddle, to twice those forces, came from a minimum-mode search that tested its curvature and order once but not its ends, and was mostly followed by relaxations across that mode and our own Newton steps along it. HSE06 and PBEsol each moved the atoms again, without strain. Each method has its own lattice and elastic constants, and its cutoff's middle is 450 eV in r²SCAN, 390 eV in HSE06 and 390 eV in PBEsol. Each relaxed cell was searched for lower electronic states. A strained one starts from the unstrained structure and magnetic order, so another form may come lower under strain. Dipoles come from the stress less the perfect supercell's, averaged over the defect's own symmetry. Charged formation energies have Kumagai and Oba's correction, with r²SCAN's static permittivity and its slope in the strain. Their dipoles take the band edge's own slope, in place of the program's estimated offset. A barrier is a plain difference of energies.", "known_error": "This kind missed its check against measurements. The main methods missed five measured migration volumes, all small, by 93% of their mean size on average. Only one was in a host with a gap, germanium, where r²SCAN has the right sign but over twice the size. No saddle's anisotropy was checked. A migration volume can depend on the supercell's size, mostly in oxides and Ge. In r²SCAN a larger supercell changed 13 of 77 migration volumes by over 10% and 0.5 Å³, with a median of 19% among those. Ten of them were among the 32 in oxides, and two among the five in Ge.", "definitions": "Strain and stress are positive in tension. The conventional cell's a lies along x and its b in the plane of x and y, and tensors are listed as xx, yy, zz, yz, xz and xy. The elastic dipole is minus the formation energy's slope in the strain, with the atoms' chemical potentials fixed. The relaxation volume is that energy's slope in the pressure, where 1 Å³ is 6.24 meV/GPa. It's the crystal's change of volume at a fixed number of sites. An atom's listed neighbours are only its nearest, and may leave out bonds that are over about a tenth longer. A charged defect's values depend on where its electrons go, and have the Fermi level tied to the valence band's top unless they name the conduction band. Where a strain splits either edge, dipoles and slopes take its mean. The barrier is the saddle's energy over the lowest form's, which needn't lie beside it, and leaves out the defect's formation. The migration dipole is the saddle's less the mean over the lowest form's orientations, and a positive migration volume means that pressure raises the barrier. Under biaxial strain the crystal is a film on the named plane with a free face, and under uniaxial stress a bar along the named direction with free sides, both by linear elasticity. Slopes are for the printed orientation under each equivalent plane or direction. The series takes at each sign the one that lowers the energy most, as if the defect could turn, and does so for the form and the saddle separately, so it gives the easiest copy of this hop, which needn't be enough for long-range travel. The barrier's slopes hold only while a strain splits the lowest form's orientations by less than kT.", "notes": ["Another form lay within 0.15 eV of the lowest, and could fall below it under strain.", "This charge needn't be the stable one at a given Fermi level."], "host_crystal": {"space_group": "F-43m", "a_b_c_Å": {"r²SCAN": [5.907, 5.907, 5.907], "HSE06": [5.902, 5.902, 5.902], "PBEsol": [5.878, 5.878, 5.878]}, "volume_per_atom_Å3": {"r²SCAN": 25.76, "HSE06": 25.7, "PBEsol": 25.39}, "bulk_modulus_GPa": {"r²SCAN": 68, "HSE06": 69, "PBEsol": 67}, "elastic_constants_in_r²SCAN_GPa": {"C11": 98, "C12": 53, "C44": 46}, "band_gap_eV": {"r²SCAN": 1.03, "HSE06": 1.36, "PBEsol": 0.57}, "gap_under_pressure_meV_per_GPa": {"r²SCAN": 85.5, "HSE06": 88.5, "PBEsol": 80.2}}, "lowest_form": {"charge": 2, "net_spin_μB": 0, "structure_in_r²SCAN": {"point_group_within_0.04_Å": "-43m", "in_words": "One Ca lies between the sites, with 4 P at 2.64 Å and 6 In at 3.15 Å.", "nearest_atoms_Å": ["Ca 0.00 0.00 0.00", "P -1.52 -1.52 1.52", "P 1.52 1.52 1.52", "P 1.52 -1.52 -1.52", "P -1.52 1.52 -1.52", "In 0.00 0.00 3.15", "In 0.00 0.00 -3.15", "In 0.00 -3.15 0.00", "In 3.15 0.00 0.00", "In -3.15 0.00 0.00", "In 0.00 3.15 0.00"]}, "Bader_charges_and_volumes_in_r²SCAN": "Ca +1.29 e and 12.6 Å³; the perfect host's In +0.98 e and 21.6 Å³; the perfect host's P -0.98 e and 30.0 Å³", "elastic_dipole_eV": {"r²SCAN": [12.8, 12.8, 12.8, 0.0, 0.0, 0.0], "HSE06": [12.8, 12.8, 12.8, 0.0, 0.0, 0.0], "PBEsol": [12.1, 12.1, 12.1, 0.0, 0.0, 0.0]}, "relaxation_volume_Å3": {"r²SCAN": 30.1, "HSE06": 29.5, "PBEsol": 29.1}, "relaxation_volume_with_the_Fermi_level_at_the_conduction_band_Å3": {"r²SCAN": 57.5, "HSE06": 57.9, "PBEsol": 54.8}}, "saddle": {"charge": 2, "net_spin_μB": 0, "structure_in_r²SCAN": {"point_group_within_0.04_Å": "3m", "in_words": "One Ca lies between the sites, with 3 P at 2.60 Å and 3 In at 2.90 Å. The host's other largest moves are In by 0.45 Å, In by 0.45 Å and In by 0.45 Å.", "nearest_atoms_Å": ["Ca 0.00 0.00 0.00", "P -0.84 -0.84 2.32", "P 2.32 -0.84 -0.84", "P -0.84 2.32 -0.84", "In 0.88 0.88 -2.62", "In 0.88 -2.62 0.88", "In -2.62 0.88 0.88"]}, "Bader_charges_and_volumes_in_r²SCAN": "Ca +1.33 e and 13.2 Å³", "elastic_dipole_eV": {"r²SCAN": [14.1, 14.1, 14.1, -3.6, -3.6, -3.6], "HSE06": [14.1, 14.1, 14.1, -3.7, -3.7, -3.7], "PBEsol": [13.4, 13.4, 13.4, -3.4, -3.4, -3.4]}, "relaxation_volume_Å3": {"r²SCAN": 33.1, "HSE06": 32.6, "PBEsol": 32.1}, "relaxation_volume_with_the_Fermi_level_at_the_conduction_band_Å3": {"r²SCAN": 60.5, "HSE06": 61.0, "PBEsol": 57.8}}, "hop": {"largest_moves_between_its_ends": "Ca by (-1.5, -1.5, -1.5) Å", "barrier_eV": {"r²SCAN": 1.35, "HSE06": 1.39, "PBEsol": 1.3}, "migration_dipole_eV": {"r²SCAN": [1.3, 1.3, 1.3, -3.6, -3.6, -3.6], "HSE06": [1.3, 1.3, 1.3, -3.7, -3.7, -3.7], "PBEsol": [1.2, 1.2, 1.2, -3.4, -3.4, -3.4]}, "migration_volume_Å3": {"r²SCAN": 3.0, "HSE06": 3.1, "PBEsol": 3.0}, "slopes_of_the_barrier": {"meV_per_%_of_biaxial_strain": {"(0 0 1), (0 1 0), (1 0 0)": {"r²SCAN": -12, "HSE06": -12, "PBEsol": -11}}, "meV_per_%_of_strain_under_uniaxial_stress": {"[1 1 0], [0 1 1], [1 0 1]": {"r²SCAN": 31, "HSE06": 31, "PBEsol": 29}, "[1 -1 0], [1 0 -1], [0 1 -1]": {"r²SCAN": -42, "HSE06": -43, "PBEsol": -40}}}, "classical_rates_with_an_assumed_prefactor_of_1e13_per_s": {"at_400_°C": {"log10_of_hops_per_s": {"r²SCAN": 2.9, "HSE06": 2.6, "PBEsol": 3.3}, "factor_at_1_GPa_of_pressure": {"r²SCAN": 0.73, "HSE06": 0.72, "PBEsol": 0.73}, "range_of_the_methods_in_decades": 0.7}}}, "agreement_of_the_methods": "Each of the defect's volumes and slopes has 3 methods. Of the 8 that aren't close to zero, they agree on every sign, and their range is a median 5% of the largest size.", "series_in_r²SCAN": {"hydrostatic_pressure": {"volume_change_%": [-1.5, 0.0, 1.5], "pressure_GPa": [1.06, 0.0, -0.99], "lowest_form": {"mean_distance_from_Ca_to_its_4_nearest_P_Å": [2.626, 2.637, 2.648]}, "saddle": {"mean_distance_from_Ca_to_its_3_nearest_P_Å": [2.593, 2.603, 2.613]}, "barrier_eV": [1.369, 1.351, 1.331]}, "biaxial_strain_on_(0 0 1)_unless_another_is_named": {"strain_%": [-2.0, -1.0, 0.0, 1.0, 2.0], "stress_GPa": [-1.98, -0.96, 0.0, 0.9, 1.75], "volume_change_per_unit_strain": 0.91, "lowest_form": {"mean_distance_from_Ca_to_its_4_nearest_P_Å": [2.625, 2.631, 2.637, 2.644, 2.651]}, "saddle": {"mean_distance_from_Ca_to_its_3_nearest_P_Å": [2.591, 2.597, 2.603, 2.609, 2.616]}, "barrier_eV": [1.36, 1.359, 1.351, 1.336, 1.315]}, "uniaxial_stress_along_[1 1 0]_unless_another_is_named": {"strain_%": [-1.0, 0.0, 1.0], "stress_GPa": [-0.94, 0.0, 0.91], "volume_change_per_unit_strain": 0.45, "lowest_form": {"mean_distance_from_Ca_to_its_4_nearest_P_Å": [2.634, 2.637, 2.64]}, "saddle": {"direction": ["[1 1 0]", null, "[1 -1 0]"], "mean_distance_from_Ca_to_its_3_nearest_P_Å": [2.602, 2.603, 2.609]}, "barrier_eV": [1.318, 1.351, 1.308]}}, "run_times": ["r²SCAN relaxation and search for lower states of the perfect supercell, in the DFT code (256 atoms): 167 s on 32 vCPUs (AMD EPYC).", "r²SCAN relaxation and search for lower states, in the DFT code (257 atoms): 328 s on 32 vCPUs (AMD EPYC 9755).", "r²SCAN relaxations and searches for lower states under strain of the perfect supercell, in the DFT code, 4 runs (256 atoms): 262 to 510 s each on 32 vCPUs (AMD EPYC).", "r²SCAN relaxations and searches for lower states under strain, in the DFT code (257 atoms): 2,353 s on 32 vCPUs (AMD EPYC 9755).", "r²SCAN saddle search and search for lower states, in the DFT code (257 atoms): 1,298 s on 32 vCPUs (AMD EPYC 9755).", "r²SCAN saddle searches and searches for lower states under strain, in the DFT code (257 atoms): 2,089 s on 32 vCPUs (Intel Xeon 6975P-C).", "HSE06 relaxation and search for lower states of the perfect supercell, in the DFT code (256 atoms): 72 s on one H200.", "HSE06 relaxation and search for lower states, in the DFT code (257 atoms): 79 s on one H100.", "HSE06 saddle search and search for lower states, in the DFT code (257 atoms): 85 s on one H100.", "PBEsol relaxation and search for lower states of the perfect supercell, in the DFT code (256 atoms): 129 s on 32 vCPUs (AMD EPYC).", "PBEsol relaxation and search for lower states, in the DFT code (257 atoms): 192 s on 32 vCPUs (AMD EPYC 9755).", "PBEsol saddle search and search for lower states, in the DFT code (257 atoms): 219 s on 32 vCPUs (AMD EPYC 9755)."]}